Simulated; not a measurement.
{"formula": "CoIr", "space_group": "Pmmn", "property": "relaxed structure and formation energy", "method": {"name": "r²SCAN", "program": "dft", "known_error": "On magnetic metals in our tests, it missed measured formation enthalpies by 0.08 eV per atom and volumes by 2% on average. Its competing phases and elements may have used any of our builds. Put on one zero, their energies agreed within 0.13 meV per atom in nine of ten, but about one magnetic run in fifty ended in another state."}, "notes": ["A learned potential took the relaxation's first steps, and DFT finished it. No distortion of lower symmetry was looked for, except any that an order of spins or orbitals brings, so the crystal may be unstable against one.", "The values with spin–orbit coupling rest on a further run, with no atom moved and the spins started along c. All the others leave it out.", "The hull is built from a list of measured and predicted phases of these elements, in the same method. Most of those were relaxed by a learned potential and then loosely by DFT, which in a few left the potential's cell as it was.", "In our tests the cohesive energies of 22 transition metals missed by 0.4 eV per atom on average, and a compound carries its elements' errors in proportion.", "The states at the Fermi level are averaged over about 0.1 eV.", "The formation energy is relative to ferromagnetic fcc Co (lower in r²SCAN than its usual form) and fcc Ir.", "r²SCAN puts the magnetic metals Cr, Fe and Co too low in energy beside many of their compounds, so one that has been made can seem unstable, most of all where that element is among its competing phases. In our tests, the formation energies of CoSb, Co₂P, Zr₂Co, HfCo₂, FeGe, FeSi and Cr₃Si lay about 0.1 to 0.2 eV per atom above measured ones, but those of Pt's alloys with Cr or Fe (CrPt₃, FePt, FePt₃ and Fe₃Pt) lay about as far below.", "r²SCAN can give a metal moments that are too large, or that the real one lacks, and can choose the wrong order."], "values": {"formation_energy_eV_per_atom": 0.029, "energy_above_hull_meV_per_atom": 29, "cohesive_energy_eV_per_atom": 5.9, "band_gap_eV": 0.0, "states_at_fermi_level_per_eV_per_atom": 0.79, "unenhanced_sommerfeld_coefficient_mJ_per_K2_per_mol_of_atoms": 1.86, "density_g_per_cm3": 16.28, "volume_Å3_per_atom": 12.81, "magnetic_order": "ferromagnetic", "kind_of_order_is_decided_in_this_method": true, "net_moment_μB_per_formula_unit": 2.25, "formation_energy_with_spin_orbit_eV_per_atom": 0.022, "band_gap_with_spin_orbit_eV": 0.0, "states_at_fermi_level_with_spin_orbit_per_eV_per_atom": 0.79, "dimensions_of_bonding": 3, "is_polar": false, "nearest_neighbours_Å": {"Co–Ir": 2.6}, "neighbours": {"Co": "6 Ir (2 at 2.60, 2 at 2.62 and 2 at 2.65 Å) and 6 Co (4 at 2.61 and 2 at 2.67 Å) [anticuboctahedron]", "Ir": "6 Co (2 at 2.60, 2 at 2.62 and 2 at 2.65 Å) and 6 Ir (4 at 2.62 and 2 at 2.67 Å) [anticuboctahedron]"}, "lowest_mixture_of_other_formulas": [{"formula": "Co", "share_of_atoms": 0.5}, {"formula": "Ir", "share_of_atoms": 0.5}], "energy_above_that_mixture_meV_per_atom": 29}, "structure": {"origin_choice": 2, "cell": {"a": 2.668, "b": 4.251, "c": 4.517}, "sites": [["Co", "2a", 0.25, 0.25, 0.0776], ["Ir", "2b", 0.25, 0.75, 0.4166]], "relaxed_in": "r²SCAN", "before_relaxation": {"source": "a calculated one from the Alexandria database", "space_group": "Pmmn", "origin_choice": 2, "cell": {"a": 2.684, "b": 4.278, "c": 4.525}, "sites": [["Co", "2a", 0.25, 0.25, 0.0777], ["Ir", "2b", 0.25, 0.75, 0.4136]]}}, "notes_on_the_results": {"notes": ["Another structure of this formula, one from the Materials Project in space group P-6m2, lies 18 meV per atom below the crystal. That structure has a formation energy of 0.011 eV per atom and 12.9 Å³ per atom, and is listed with 2 atoms in its primitive cell. On its own mesh of k-points, that structure's gap is zero in r²SCAN."]}, "run_times": {"relaxation_and_ground_state": ["The learned potential PET-OMat, first guess at the structure, which DFT may not use (4 atoms): 8 s on 4 vCPUs (AMD EPYC).", "r²SCAN single point, 10 runs: from 7 s (4 atoms, 168 k-points, spin-polarised) to 18 s (8 atoms, 420 k-points, spin-polarised, light settings) on 4 vCPUs (AMD EPYC), summing to 2.1 min.", "r²SCAN single point, 8 runs (8 atoms, spin-polarised): from 8 s (420 k-points, light settings) to 16 s (8×8×8 k-mesh, light settings) on 16 vCPUs (AMD EPYC), summing to 93 s.", "r²SCAN relaxation, 7 runs (spin-polarised): from 9 s (4 atoms, 756 k-points, 5 steps) to 31 s (8 atoms, 360 k-points, 7 steps) on 16 vCPUs, summing to 2.3 min.", "r²SCAN single point with band energies (4 atoms, 3,960 k-points, bands at 624 k-points, spin-polarised): 23 s on 16 vCPUs (Intel Xeon).", "r²SCAN single point with density of states (4 atoms, 2,744 k-points, spin-polarised): 18 s on 16 vCPUs (AMD EPYC).", "r²SCAN+SOC single point with density of states (4 atoms, 2,744 k-points): 47 s on 16 vCPUs (AMD EPYC).", "Together these used 94 vCPU-minutes."]}}